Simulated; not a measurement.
{"formula": "CaZn2", "space_group": "Fd-3m", "property": "orbital make-up of the electronic states", "method": {"name": "r²SCAN, with Löwdin's projections of the states", "program": "our DFT code", "known_error": "In our tests on 61 crystals, our DFT code and VASP agreed within 0.05 eV on a centre and 1 point on a share nine times in ten, but another choice of orbitals often changes a share by 10 to 60% of itself, and typically moves a centre by 0.1 eV, or by 0.3 for an early metal's d and 0.7 for a metal's p."}, "notes": ["Our DFT code projects the states on free atoms' orbitals, made orthogonal by Löwdin's method, and our own script averages over energy, so counts and shares are approximate.", "A shell's centre is the mean energy of the middle 80% of its filled states, over all its element's atoms, and its marks are the means around their 10% and 90% points. Its count includes its share of the bonds, so a formally empty shell has one too.", "In our tests against measurement (in arXiv:1505.05245 and arXiv:2007.11150), r²SCAN put the d states of Zn and Cd 1.6 to 3.2 eV too high.", "Energies are from the Fermi level, and states are counted down to −17 eV. A shell may have gaps between its marks, so its centre is a mean and needn't be a level. Weight in a distant band can pull a mark far out, and the centre too.", "Densities of states are of both spins, and are converged to about 5%, except beside narrow peaks and in dips. Those at the Fermi level are averaged over about 0.1 eV, so beside a steep edge they take in its tail.", "The empty d shell of Ca is projected on for the shares, and not for the counts.", "The d shell of Ca is wide enough to take in part of the neighbours' states, so its weight at the Fermi level can be too high."], "caution": "Some of these results are doubtful; see the notes after them.", "structure": {"origin_choice": 2, "cell": {"a": 7.778}, "sites": [["Ca", "8a", 0.125, 0.125, 0.125], ["Zn", "16d", 0.5, 0.5, 0.5]], "relaxed_in": "r²SCAN", "starting_structure": "a calculated one from the Open Quantum Materials Database"}, "values": {"filled_shells": {"Zn 3d": {"electrons_per_atom": 10.0, "centre_eV": -7.3, "lower_mark_eV": -7.7, "upper_mark_eV": -7.0}}, "states_at_the_fermi_level_per_eV_per_atom": 0.51, "mean_states_per_eV_per_atom_in_ranges_from_the_fermi_level": {"−1.5 to 0 eV": 0.44, "−0.3 to 0 eV": 0.56, "0 to 0.3 eV": 0.45, "0 to 1.5 eV": 0.46}, "shares_at_the_fermi_level_percent": {"Ca 3d": 47, "Zn 3d": 1, "the rest": 52}, "states_at_the_fermi_level_per_eV_per_atom_of_its_element": {"Ca 3d": 0.72, "Zn 3d": 0.008}}, "ground_state": {"method": "r²SCAN", "program": "our DFT code", "energy_above_hull_meV_per_atom": 41, "magnetic_order": "none"}, "notes_on_the_results": {"notes": ["Within 1.5 eV of the Fermi level the density of states, per eV and atom and averaged over about 0.1 eV, is highest (0.69) at +1.30 eV. Within 1.5 eV of the Fermi level it is lowest (0.18) at the lower end of that range.", "The rest of the states lies in shells that aren't named, such as most elements' outer s, or in no orbital, as between the atoms. At the Fermi level it is so large that the named shells are a poor description. Most metals' empty p shells aren't projected on, so their neighbours' counts and shares take in part of that weight.", "The remaining notes are on the crystal's structure and ground state.", "The crystal lies 41 meV per atom above another structure of this formula, one from the Materials Project in space group Imma."]}, "run_times": {"this_property": ["Our DFT code, r²SCAN single point with density of states, 2 runs (6 atoms, 8×8×8 k-mesh, 15×15×15 k-mesh for the density of states): 24 to 29 s each on 4 vCPUs (Intel Xeon).", "Of these, the runs added for the analysis of the shells (methods run: r²SCAN) used 1.9 vCPU-minutes.", "Of these, the runs added for the analysis of the Fermi level (methods run: r²SCAN) used 96 vCPU-seconds.", "A calculation may also rest on runs that weren't added for it."]}}